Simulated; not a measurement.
{"formula": "Eu3Au2", "space_group": "R-3", "property": "plasma frequency and Fermi velocity", "method": {"name": "r²SCAN", "program": "The DFT code and BoltzTraP2 26.3.1", "known_error": "In our tests on 28 metals, its plasma frequencies missed the measured ones by 13% in the median and were mostly too high, most of all in the magnets Fe and FeSn, at 1.7 and 2.6 times the measured."}, "notes": ["BoltzTraP2 interpolated the bands from 690 irreducible k-points. The sums over the Fermi surface are at 300 K, without spin–orbit coupling. The plasma frequency is Drude's, unscreened. All electrons are taken to have one mean free path λ, which isn't calculated. Correlations that make electrons heavier are left out.", "These are the figures of the magnetic order that is given, and can change much with that order.", "The remaining notes are on the crystal's structure and ground state.", "r²SCAN puts Eu's filled 4f levels too high, which narrows the gap of a compound of divalent Eu or closes it, and its volume can be 5% too small.", "r²SCAN can choose the wrong magnetic order in a metal."], "structure": {"cell": {"a": 9.278, "c": 17.944}, "sites": [["Eu", "3a", 0, 0, 0], ["Eu", "6c", 0, 0, 0.1999], ["Eu", "18f", 0.0053, 0.2526, 0.5929], ["Au", "18f", 0.022, 0.6119, 0.5687]], "relaxed_in": "r²SCAN", "starting_structure": "a calculated one from the Materials Project"}, "values": {"plasma_frequency_eV": 1.82, "rms_fermi_velocity_1e5_m_per_s": 2.28, "resistivity_times_mean_free_path_1e-16_ohm_m2": 40.4, "lowest_plasma_frequency_eV": 1.71, "highest_plasma_frequency_eV": 1.88, "resistivity_times_mean_free_path_along_best_axis_1e-16_ohm_m2": 40.2, "resistivity_times_mean_free_path_along_worst_axis_1e-16_ohm_m2": 40.6, "spin_polarisation_of_current_percent": -23}, "ground_state": {"method": "r²SCAN", "program": "dft", "energy_above_hull_meV_per_atom": 0, "magnetic_order": "ferromagnetic"}, "notes_on_the_results": {"notes": ["The plasma frequency is 1.88 eV in the ab plane and 1.71 along c, with a root mean square of 1.82.", "The resistivity times λ is 40.2 × 10⁻¹⁶ Ω m² in the ab plane and 40.6 along c, with a harmonic mean of 40.4.", "The mean plasma frequency is 1.13 eV for the majority spin and 1.43 eV for the minority spin, which add in squares. In these sums the two spins have 0.60 and 0.13 states per eV and atom, with root-mean-square velocities of 1.56 and 4.29 × 10⁵ m/s. With one relaxation time, the current's spin polarisation is 23%, in favour of the minority spin."]}, "run_times": {"this_property": ["r²SCAN single point with band energies, 14 runs (15 atoms, 6×6×6 k-mesh, spin-polarised): from 55 s (bands at 30 k-points) to 2.0 min (bands at 160 k-points) on 16 vCPUs (AMD EPYC), summing to 21 min.", "BoltzTraP2, band interpolation and Boltzmann transport, 4 runs (15 atoms): from 5 s (41 bands, 30 irreducible k-points) to 15 s (44 bands, 690 irreducible k-points) on 4 vCPUs (AMD EPYC), summing to 34 s.", "Together these used 5.7 vCPU-hours."]}}